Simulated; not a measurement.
{"formula": "C16H10N4O8Zn2", "space_group": "P2_1/c", "property": "spin–orbit splittings at the band edges", "method": {"name": "r²SCAN with spin–orbit coupling", "program": "dft", "known_error": "In our tests on 11 semiconductors with no atom heavier than tellurium, r²SCAN's split-off energies were typically 5% under the measured ones (in Carrier and Wei, arXiv:cond-mat/0403409), while its gaps are usually too narrow, and its spin splittings have had only one test against measurement (Sakano et al., arXiv:1205.3005)."}, "notes": ["The bands, and so the gap, were made self-consistent with spin–orbit coupling, with no atom moved.", "The crystal has an inversion, which with time reversal keeps every level twofold, so no band's spins are split.", "The remaining notes are on the crystal's structure and ground state.", "The gap in r²SCAN+rVV10 is typically 20 to 30% too narrow, by our tests."], "values": {"r²SCAN_gap_without_the_coupling_eV": 2.4, "r²SCAN_gap_with_the_coupling_eV": 2.4, "valence_top_at": "Γ", "conduction_bottom_at": "Γ", "valence_spin_splitting_meV": 0, "valence_spin_splitting_coefficient_α_eV_Å": 0, "conduction_spin_splitting_meV": 0, "conduction_spin_splitting_coefficient_α_eV_Å": 0}, "structure": {"cell": {"a": 11.819, "b": 8.272, "c": 8.983, "beta": 102.09}, "sites": [["Zn", "4e", 0.1228, 0.0537, 0.1276], ["C", "4e", 0.0661, 0.192, 0.8243], ["C", "4e", 0.17, 0.213, 0.4169], ["C", "4e", 0.197, 0.7092, 0.0703], ["C", "4e", 0.3141, 0.6728, 0.7557], ["C", "4e", 0.3427, 0.6663, 0.2655], ["C", "4e", 0.4244, 0.5802, 0.3808], ["C", "4e", 0.4248, 0.0888, 0.8904], ["C", "4e", 0.5014, 0.6671, 0.4922], ["O", "4e", 0.0224, 0.2409, 0.6947], ["O", "4e", 0.0344, 0.0719, 0.893], ["O", "4e", 0.2033, 0.0936, 0.3523], ["O", "4e", 0.2127, 0.2425, 0.0504], ["N", "4e", 0.2228, 0.6477, 0.6357], ["N", "4e", 0.2673, 0.5946, 0.1455], ["H", "4e", 0.1298, 0.6864, -0.029], ["H", "4e", 0.2641, 0.0242, 0.6154], ["H", "4e", 0.35, 0.5753, 0.8294], ["H", "4e", 0.3664, 0.1606, 0.8065], ["H", "4e", 0.5034, 0.7021, -0.0132]], "relaxed_in": "r²SCAN+rVV10", "starting_structure": "a measured one from the Crystallography Open Database"}, "ground_state": {"method": "r²SCAN+rVV10", "program": "dft", "energy_above_hull_meV_per_atom": 170, "magnetic_order": "none"}, "notes_on_the_results": {"notes": ["Without the coupling, neither edge is a threefold level that lies clear of the other bands, so no split-off energy is given.", "The remaining notes are on the crystal's structure and ground state.", "Its volume ends 7% smaller and its cell's a ends 9% shorter than in the measured structure from which it began."]}, "run_times": {"this_property": ["r²SCAN single point, 2 runs (80 atoms): 12 s (12 k-points) and 23 s (54 k-points) on 16 vCPUs (AMD EPYC).", "r²SCAN single point with band energies, 2 runs (80 atoms, 12 k-points): 16 s (bands at 12 k-points) and 30 s (bands at 49 k-points) on 16 vCPUs (AMD EPYC).", "r²SCAN+SOC single point with band energies (80 atoms, 12 k-points, with a search for the band edges over many further k-points): 41 s on 16 vCPUs (AMD EPYC).", "Together these used 33 vCPU-minutes."]}}